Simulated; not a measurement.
{"material": "amorphous Ta₆₉La₃₁ oxide", "family": "amorphous high-κ oxides", "design": {"base": "Ta", "second": "La", "second_percent": 31, "third": null, "third_percent": 0, "fourth": null, "fourth_percent": 0, "nitrogen": 0}, "nominal_atomic_percent": {"La": 9.72, "O": 68.65, "Ta": 21.63}, "method": "One cell of this glass, which learned potentials quenched from the melt and DFT then relaxed. One cell's values scatter about the glass's. Springs kept the hot anions from pairing. So fast a quench leaves more disorder than a real glass has, and the composition may really crystallise or unmix. VASP then calculated the cells in r²SCAN+rVV10 at one k-point, without spin. A cell counts as relaxed if no force is over 0.15 eV/Å. A learned potential proposes how the ions follow a strain or a field, and directions in which it slides are pinned. That can leave one cell's modulus a fifth too high. The moduli are Voigt's averages, an upper bound. Neighbours are counted within 1.32 times the cation's usual distance to its three nearest anions, and their means are over the cations. The mean bond length averages each kind of bond's median. The formation energy is from the elements' crystals and molecules, whose runs had their own cutoff and k-meshes, with no correction. The electrons' responses are plain r²SCAN's. The spectrum is of independent electrons on a finer mesh, with the empty bands raised by HSE06's shift. Tauc's line is fitted where α is 30,000 to 200,000 per cm, and no gap is given where it ends well below the cells' lowest transitions. The index is at 633 nm, from ε∞ in a finite field, with that spectrum's dispersion.", "check_against_measurements": {"summary": "Against measurements on dense films and bulk glasses of oxides and oxynitrides, this method's mean error, and its root-mean-square error in a change, were: density 1% low and 5% (45 cases); Young's modulus 18% low and 21% (29 cases); index 1% high and 3% (34 cases); dielectric constant κ 3% low and 37% (76 cases); Tauc gap 13% low and 23% (31 cases, and 1 with no value). Over amorphous materials of all sorts, they were 1% high and 2% for 50 bond lengths, and 1% high and 13% for 53 coordination numbers. No formation energy or thermal conductivity was compared.", "properties": {"density": {"bar": "met", "least_change_taken_as_resolved": "12%"}, "Young's modulus": {"bar": "missed, with an error in a change of 21% (23% among films), against a bar of 11% and 64% for predicting no change", "least_change_taken_as_resolved": "26%"}, "refractive index": {"bar": "missed, with an error in a change of 4.1% among films, against a bar of 3.5% and 19% for predicting no change", "least_change_taken_as_resolved": "7%"}, "dielectric constant κ": {"bar": "missed, with an error in a change of 37% (45% among films), against a bar of 15% and 90% for predicting no change", "least_change_taken_as_resolved": "57%"}, "Tauc gap": {"bar": "missed, with an error in a change of 23%, against a bar of 9% and 39% for predicting no change", "least_change_taken_as_resolved": "26%"}, "mean bond length": {"bar": "missed, with an error in a change of 2.7% among films, against a bar of 2% and 22% for predicting no change", "least_change_taken_as_resolved": "4%"}, "mean coordination number": {"bar": "missed, with an error in a change of 13% (15% among films), against a bar of 10% and 69% for predicting no change", "least_change_taken_as_resolved": "17%"}}}, "known_limit": "In the comparison with measurements, five of nine films with much La or Zr had a calculated κ of 1.6 to 1.8 times the measured one, though two of LaLuO₃ had a third too little. So a rise in κ that comes from adding either may not be real.", "atoms_in_the_cell": {"La": 10, "O": 70, "Ta": 22}, "density_g_per_cm3": 7.788, "youngs_modulus_gpa": 109.647, "mean_coordination": 6.594, "mean_bond_length_angstrom": 2.189, "formation_energy_ev_per_atom": -3.301, "bulk_modulus_gpa": 88.69, "shear_modulus_gpa": 42.369, "failures": [], "structure_from_the_learned_potential": {"cubic_cell_side_angstrom": 11.347, "positions_angstrom": {"La": [[2.983, 0.844, 11.223], [1.891, 8.505, 4.371], [11.03, 1.078, 9.475], [7.331, 5.42, 3.097], [5.019, 11.101, 7.215], [1.468, 3.765, 2.912], [4.767, 3.812, 8.801], [6.784, 6.787, 6.909], [1.864, 6.489, 7.823], [8.656, 9.521, 1.375]], "O": [[10.444, 8.245, 0.397], [8.219, 4.087, 9.951], [2.24, 1.604, 2.401], [5.585, 8.819, 8.124], [7.997, 3.016, 4.033], [9.503, 1.246, 5.305], [1.71, 9.145, 11.284], [3.142, 3.574, 4.557], [8.32, 9.345, 10.264], [0.634, 0.336, 0.427], [9.21, 6.517, 10.17], [5.052, 1.175, 3.751], [10.409, 11.303, 7.381], [1.645, 10.595, 3.106], [0.148, 6.557, 5.906], [10.223, 2.87, 11.2], [1.162, 2.198, 7.667], [3.055, 8.347, 9.006], [5.564, 5.476, 5.08], [2.771, 6.775, 0.088], [6.421, 9.124, 2.72], [5.153, 5.882, 1.941], [2.511, 1.018, 5.256], [2.02, 11.205, 9.278], [3.848, 8.321, 2.41], [3.146, 6.984, 5.898], [0.366, 5.442, 0.365], [6.773, 0.873, 6.028], [7.709, 1.704, 1.602], [7.675, 6.913, 1.128], [7.886, 4.303, 1.0], [10.226, 10.765, 2.419], [4.522, 6.178, 8.401], [9.052, 5.813, 7.431], [10.147, 4.736, 3.91], [8.826, 0.679, 10.746], [5.776, 3.278, 2.429], [2.764, 5.93, 3.593], [3.735, 10.126, 4.676], [9.598, 8.315, 7.806], [8.313, 6.435, 5.04], [6.683, 6.92, 9.645], [8.868, 2.057, 7.994], [7.423, 11.084, 8.293], [10.943, 9.923, 9.571], [6.519, 10.578, 0.49], [0.594, 3.005, 5.099], [4.305, 2.738, 11.074], [3.962, 1.985, 7.36], [3.044, 4.464, 6.856], [8.771, 8.525, 3.55], [6.386, 8.61, 5.497], [5.126, 0.037, 9.581], [5.712, 4.929, 10.867], [1.349, 7.383, 2.176], [7.537, 11.294, 3.572], [9.655, 3.799, 6.222], [2.07, 4.839, 9.435], [1.055, 9.037, 7.44], [11.201, 9.369, 5.054], [10.884, 2.114, 2.846], [8.689, 10.098, 5.969], [6.788, 1.976, 10.29], [0.462, 7.478, 9.65], [1.385, 2.538, 10.61], [3.094, 4.496, 1.386], [6.904, 4.288, 7.675], [4.956, 8.458, 11.233], [4.05, 10.989, 1.753], [10.676, 4.092, 8.874]], "Ta": [[8.402, 2.597, 0.007], [4.873, 4.016, 0.965], [8.739, 4.003, 8.085], [0.578, 4.168, 10.281], [1.494, 9.441, 9.437], [4.887, 7.751, 9.41], [0.379, 0.405, 2.224], [0.813, 7.389, 0.367], [3.374, 6.591, 1.833], [6.967, 0.081, 10.134], [8.431, 0.566, 6.795], [9.751, 8.311, 9.739], [6.875, 1.707, 3.278], [5.139, 9.499, 1.46], [9.904, 5.67, 5.634], [7.58, 9.528, 4.442], [3.337, 0.31, 3.699], [3.729, 5.317, 5.189], [7.617, 5.849, 10.977], [2.374, 2.555, 6.4], [10.148, 2.79, 4.532], [10.679, 9.55, 6.779]]}}, "structure_relaxed_by_dft": {"cubic_cell_side_angstrom": 11.143, "positions_angstrom": {"La": [[2.981, 0.65, 0.02], [2.01, 8.225, 4.274], [10.783, 1.086, 9.228], [7.341, 5.597, 3.095], [4.883, 10.582, 6.861], [1.614, 3.863, 2.72], [4.472, 3.538, 8.659], [6.298, 6.939, 6.909], [1.932, 6.311, 7.661], [8.972, 10.026, 1.241]], "O": [[10.291, 8.16, 0.274], [8.009, 3.939, 9.836], [2.274, 1.569, 2.248], [5.375, 8.658, 8.377], [7.896, 3.028, 3.816], [9.621, 1.543, 5.249], [1.717, 9.106, 11.012], [3.246, 3.466, 4.353], [8.126, 9.218, 9.781], [0.109, 0.157, 0.687], [9.049, 6.336, 9.89], [4.887, 1.07, 4.15], [10.303, 11.099, 7.089], [1.659, 10.323, 2.958], [0.156, 6.46, 5.989], [9.929, 2.822, 11.094], [0.986, 2.228, 7.452], [3.027, 8.262, 8.787], [5.692, 5.355, 5.021], [2.904, 6.777, 10.918], [6.296, 8.032, 3.068], [5.203, 5.641, 2.045], [1.92, 1.126, 4.853], [1.965, 11.14, 9.103], [3.824, 8.284, 2.593], [3.386, 6.856, 5.851], [0.409, 5.377, 0.354], [7.067, 1.008, 5.319], [7.746, 1.379, 1.742], [7.735, 6.596, 1.078], [7.162, 3.99, 0.968], [9.964, 11.015, 3.059], [4.365, 6.021, 8.394], [8.405, 5.78, 7.368], [9.629, 5.146, 3.986], [8.655, 0.539, 10.513], [5.498, 2.746, 2.457], [2.95, 5.915, 3.474], [3.466, 10.03, 4.936], [9.556, 8.008, 7.475], [8.098, 7.107, 5.093], [6.549, 6.864, 9.51], [8.77, 1.985, 7.821], [7.16, 11.013, 7.874], [10.728, 9.757, 9.239], [6.523, 10.069, 0.47], [0.614, 3.55, 4.952], [4.235, 2.588, 10.945], [3.732, 1.771, 7.019], [3.03, 4.352, 6.652], [8.854, 8.54, 3.046], [6.165, 8.937, 5.711], [4.924, 11.033, 9.552], [5.444, 4.94, 10.57], [1.568, 7.184, 1.977], [6.801, 10.512, 3.154], [9.406, 4.025, 6.154], [2.048, 4.594, 9.239], [1.197, 8.97, 7.129], [11.014, 8.971, 4.772], [10.78, 2.45, 2.772], [8.673, 9.926, 5.649], [6.635, 1.746, 10.108], [0.494, 7.357, 9.372], [1.298, 2.373, 10.556], [3.19, 4.598, 1.197], [6.583, 3.848, 7.594], [4.975, 7.907, 0.462], [4.239, 10.771, 1.979], [10.406, 4.027, 8.758]], "Ta": [[8.139, 2.368, 0.101], [4.977, 3.861, 0.979], [8.415, 3.885, 7.933], [0.529, 4.028, 10.134], [1.491, 9.36, 9.123], [4.626, 7.435, 9.62], [0.382, 0.559, 2.439], [0.87, 7.317, 0.241], [3.609, 6.648, 1.603], [6.776, 10.971, 9.798], [8.468, 0.573, 6.488], [9.559, 8.098, 9.474], [6.705, 1.564, 3.398], [5.44, 9.276, 1.882], [9.542, 5.982, 5.771], [7.567, 9.015, 4.263], [3.235, 0.303, 3.695], [3.851, 5.177, 5.006], [7.405, 5.646, 10.704], [2.194, 2.531, 6.15], [9.949, 3.137, 4.402], [10.571, 9.315, 6.482]]}}, "run_times": ["melt and quench on the learned potential PET-MAD-S 1.6 (with VASP's single points, to correct its pressure), 6 runs (102 atoms): 4,970 to 8,666 s each on 4 vCPUs (AMD EPYC, Intel Xeon).", "r²SCAN+rVV10 relaxation in VASP, 6 runs (102 atoms): 868 to 3,652 s each on 16 vCPUs (AMD EPYC, Intel Xeon).", "r²SCAN response to a field in VASP, 4 runs (102 atoms): 2,252 to 4,340 s each on 16 vCPUs (AMD EPYC, Intel Xeon).", "r²SCAN+rVV10 force constants in VASP, 4 runs (102 atoms): 817 to 1,927 s each on 16 vCPUs (AMD EPYC).", "r²SCAN+rVV10 elastic constants in VASP, with no result: 1,666 s on 16 vCPUs (AMD EPYC).", "HSE06 levels in VASP, 4 runs (102 atoms): 387 to 730 s each on 16 vCPUs (AMD EPYC).", "r²SCAN optical spectrum in VASP, 4 runs (102 atoms): 816 to 1,648 s each on 16 vCPUs (AMD EPYC, Intel Xeon).", "r²SCAN+rVV10 elastic constants in VASP, 5 runs (102 atoms): 1,815 to 3,000 s each on 16 vCPUs (AMD EPYC)."]}